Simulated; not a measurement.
{"formula": "Co2Ni9Ga", "space_group": "P4/mmm", "property": "optical response and colour of a metal", "method": {"name": "r²SCAN", "program": "dft", "known_error": "In our tests on 21 metals, its reflectance near 633 nm missed the measured one by 4 percentage points in the median, but by 19 to 28 in copper, TiN and AuAl₂, and in an earlier test by 38 in VN."}, "notes": ["The spectrum is that of independent particles, without local fields or spin–orbit coupling. The free electrons' damping isn't calculated, but taken as 0.1 eV. The transitions between bands are smeared by 0.1 eV, and their lifetimes, which would smooth peaks and dips, are left out.", "A reflectance is a flat surface's at normal incidence, and the colour is that of its mirror reflection in daylight. They and ε are means over polarisations. The film is free-standing and has that mean ε, and the sunlight is AM1.5G. The sphere is far smaller than the wavelength, and a value for a range is a mean over photon energy.", "These are the figures of the magnetic order that is given, and can change much with that order. The plasma energy and colour can be far off if the moments are false.", "The lowest plasmon is taken as the first energy at which ε₁ rises through zero with an ε₂ under 2, or under 5 if that zero is sharp. The strongest peak of energy loss can lie far higher. Over 8 eV ε₁ often grazes zero, so the plasmon can be many eV wide, and another zero could have counted. Its energy hasn't been tested against measurement.", "The remaining notes are on the crystal's structure and ground state.", "r²SCAN puts the magnetic metals Cr, Fe and Co too low in energy beside many of their compounds, so one that has been made can seem unstable, most of all where that element is among its competing phases.", "r²SCAN can give a metal moments that are too large, or that the real one lacks, and can choose the wrong order."], "structure": {"cell": {"a": 3.49, "c": 10.623}, "sites": [["Co", "2g", 0, 0, 0.3332], ["Ni", "1c", 0.5, 0.5, 0], ["Ni", "2e", 0, 0.5, 0.5], ["Ni", "2h", 0.5, 0.5, 0.335], ["Ni", "4i", 0, 0.5, 0.1706], ["Ga", "1a", 0, 0, 0]], "relaxed_in": "r²SCAN", "starting_structure": "a calculated one from the Alexandria database"}, "values": {"unscreened_plasma_energy_of_free_electrons_eV": 5.22, "least_unscreened_plasma_energy_over_polarisations_eV": 4.56, "polarisation_of_plasmon_and_onset": "across c", "lowest_plasmon_eV": 11.89, "interband_onset_eV": null, "reflectance_percent": {"450 nm": 65, "550 nm": 67, "633 nm": 68, "650 nm": 68}, "permittivity_at_633_nm": {"ε1": -13, "ε2": 24}, "interband_ε2": {"0.5 eV": 115, "0.75 eV": 59, "1 eV": 60, "1.25 eV": 40, "1.5 eV": 32, "2 eV": 23, "3 eV": 12, "5 eV": 4.5}, "plasmonic_quality_−ε1/ε2_at_633_nm": 0.52, "colour_CIELAB": {"L*": 85, "a*": 0, "b*": 1, "C*": 1}, "sunlight_absorbed_by_an_opaque_piece_percent": 29, "daylight_through_a_10_nm_film_percent": 18, "width_of_hyperbolic_range_eV": 0.0, "absorption_of_a_small_sphere_in_water_um2_per_um3": {"400 to 700 nm": 13, "700 to 1350 nm": 3.3}, "mean_interband_ε2_from_800_to_2500_nm": 56}, "ground_state": {"method": "r²SCAN", "program": "dft", "energy_above_hull_meV_per_atom": 18, "magnetic_order": "ferromagnetic"}, "notes_on_the_results": {"notes": ["The free electrons' plasma energy is 5.22 eV (5.5 across c and 4.6 along c). The plasmon is given for light polarised across c, where the crystal conducts best. That polarisation's ε₁ first rises through zero at 5.27 eV, but with an ε₂ of 5.0 that is too damped to count as a plasmon. With such a loss a zero counts only if its width is under a fifth of its energy, and this one's width is 4.33 eV. The lowest zero that is sharp, or has little loss, is the plasmon at 11.89 eV.", "Up to 8 eV, the mean ε₂ of the transitions between bands has a local peak of 7.4 at 6.2 eV. For light polarised across c, the ε₂ of the transitions between bands is already over 1 at 0.3 eV, the lowest energy that is looked at, so no onset is given. A clear window, in which it stays under 1 just above the plasmon, is looked for only where the plasmon lies under 5 eV.", "At 633 nm, depending on the polarisation, it reflects 67% across c and 70% along c, a contrast of 3 points.", "Between 0.5 and 5 eV, a small sphere of it in water absorbs with its most prominent peak at 4.76 eV, where its cross-section for each volume is 96 μm² per μm³ and ε is −2.1 + 4.5i for the polarisation that absorbs most. The sphere's plasmon needs ε₁ near −3.5 and a small ε₂.", "From 5.63 eV to 5.86 eV, ε₁ is negative for one polarisation and positive for another, and that is the widest of several such stretches. But to count as hyperbolic it has to be larger in size than ε₂ in both, and no such range is 0.05 eV wide. Within that stretch it comes nearest at 5.68 eV, where ε is 0.24 + 5.7i across c and −0.04 + 5.7i along c."]}, "run_times": {"this_property": ["r²SCAN single point with independent-particle optics (12 atoms, 784 k-points, 196-point k-mesh for the optics, 211 bands, k·p interpolation between the k-points, spin-polarised): 93 s on 16 vCPUs (AMD EPYC)."]}}